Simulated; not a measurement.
{"formula": "MgCd2Te3", "space_group": "Cc", "property": "point defect", "of": {"defect": "Ni on Mg's site"}, "method": {"name": "r²SCAN+rVV10 supercell at one k-point, searched from several starting structures in PBEsol, corrected for its size, and set against HSE06's band edges", "program": "VASP 6.6.1, with our DFT code for the band edges and the permittivity, and pydefect 0.10.1 for the correction", "known_error": "Twenty-nine levels of Ti to Cu, nearly all in tetrahedral semiconductors, were 0.2 eV from measured ones on average, but both in gaps of over 3.5 eV were 0.8 too high; formation energies were 0.5 eV off for Schottky and Frenkel pairs, nearly all in halides, and a like calculation of neutral oxygen vacancies was 0.8 eV off."}, "notes": ["Charges from +2 to −2 were calculated, in a supercell of 48 atoms whose images lie 12.1 Å apart. There, at one mean-value k-point, away from Γ, VASP relaxed 22 defect structures with PBEsol, and then, with r²SCAN+rVV10, the best at each charge that the defect held. A relaxation stops, often at its first step in the second functional, once it is predicted to gain under 4 meV more in the first or 8 meV in the second, and that gain is counted. One that runs out of steps may have up to 50 meV left. The size correction (after Kumagai and Oba) uses a static permittivity of 9.1 to 9.2 by axis.", "Where Ni has a partly filled d or f shell, its levels are less sure, since r²SCAN misplaces such a shell.", "The remaining notes are on the crystal's structure and ground state.", "The gap in r²SCAN+rVV10 is typically 20 to 30% too narrow, by our tests.", "With spin–orbit coupling a gap in r²SCAN+rVV10 is usually too narrow, so it needn't be nearer the real one than the gap without."], "caution": "Some of these results are doubtful; see the notes after them.", "structure": {"cell": {"a": 7.946, "b": 13.766, "c": 7.953, "beta": 109.47}, "sites": [["Mg", "4a", 0, 0.0829, 0], ["Cd", "4a", 0.0007, 0.2493, 0.5018], ["Cd", "4a", 0.0013, 0.4166, 0.0012], ["Te", "4a", 0.3715, 0.0836, 0.1244], ["Te", "4a", 0.3776, 0.2522, 0.6251], ["Te", "4a", 0.3784, 0.4189, 0.1291]], "relaxed_in": "r²SCAN+rVV10", "starting_structure": "a calculated one from the Alexandria database"}, "values": {"host_band_gap_eV": 2.15, "stable_charges": [1, 0, -1], "transition_levels": [{"charges": "+1/0", "above_valence_band_eV": 0.18, "below_conduction_band_eV": 1.97}, {"charges": "0/-1", "above_valence_band_eV": 1.46, "below_conduction_band_eV": 0.69}], "formation_energy_with_fermi_level_at_valence_band_top_eV": {"+2": 0.99, "+1": 0.63, "0": 0.81, "-1": 2.27, "-2": 4.75}, "formation_energy_with_fermi_level_in_mid_gap_eV": 0.81, "growth_for_these_energies": {"favours_the_defect": "most", "chemical_potentials_from_elements_at_0_K_eV": {"Ni": 0.0, "Mg": -1.64}, "in_equilibrium_with": ["solid MgTe from the Materials Project", "solid NiTe (structure by analogy)"]}, "unpaired_electrons": {"+1": 3, "0": 2, "-1": 1}, "capture_of_a_carrier": {"charge_before": -1, "captures": "hole", "zero_phonon_line_eV": 1.46, "relaxation_energy_eV": 0.16, "mean_phonon_energy_meV": 15, "huang_rhys_factor": 10.5, "classical_barrier_to_nonradiative_capture_eV": 2.57, "emission_peak_if_radiative_eV": 1.29, "emission_width_at_300_K_eV": 0.22}}, "ground_state": {"method": "r²SCAN+rVV10", "program": "our DFT code", "energy_above_hull_meV_per_atom": 2, "magnetic_order": "none"}, "notes_on_the_results": {"notes": ["Aligned by the mean electrostatic potential, HSE06's valence-band top lies 0.24 eV below r²SCAN+rVV10's, and its conduction-band bottom 0.13 eV above r²SCAN+rVV10's, whose gap is 1.78 eV with the supercell's settings. These values leave out spin–orbit coupling, which narrows the ground state's gap by 0.26 eV. Unless it is said below, a deep level stays put while those edges move, so its depth changes by that edge's shift.", "At a charge of 0, with two unpaired electrons and 78% of the atoms' spin on one Ni, it has 4 Te at 2.56 to 2.60 Å, where Mg had 4 Te at 2.78 Å. At a charge of −1, with one unpaired electron and 90% of the atoms' spin on one Ni, it has 4 Te at 2.54 to 2.58 Å, where Mg had 4 Te at 2.78 Å. At a charge of +1, with three unpaired electrons and 58% of the atoms' spin on one Ni, it has 4 Te at 2.55 Å, where Mg had 4 Te at 2.78 Å.", "These energies put the crystal 2 meV per atom above its competing phases of other formulas, which is within the functional's error, so it is taken as level with them, which narrows the chemical potentials' range or fixes them.", "At a charge of −1 the defect can capture a hole from the valence-band top, which frees 1.46 eV. The atoms then move, by 2.7 amu^½ Å in mass-weighted distance, and give 0.16 eV to phonons, so the emission peaks at 1.29 eV. Of that relaxation, 0.07 eV is the correction for the cell's size, mostly for the ions' polarisation beyond it. The motion and its forces are only those within the cell. By the forces that set off that motion, the phonons' mean energy is 15 meV, and so the Huang–Rhys factor is 11. That makes the band 0.12 eV wide at half its height in the cold, and 0.22 eV at 300 K. The two states' parabolas cross 2.6 eV up, which is the classical barrier to capture without light. Any error in HSE06's gap passes into these energies. Stiff modes rule the phonons' mean energy, so the Huang–Rhys factor is a lower bound. This isn't the light of a transition within Ni's own d or f shells, which wasn't calculated. In our tests in GaN, this method's emission peaks were 0.15 to 0.9 eV too low.", "At a charge of +2, where it isn't stable, the last carriers may be the band's own, which only so small a cell holds near the defect. The level (+1/0) lies inside r²SCAN's own valence band, and would leave the gap if it moved with that edge to HSE06's. An electron that might trap itself beside it wasn't sought. Only the nearest neighbours are listed, so longer bonds may be left out."]}, "run_times": {"this_property": ["Our DFT code, r²SCAN single point, 2 runs (12 atoms): 16 s (3×3×3 k-mesh) and 43 s (96 k-points) on 4 vCPUs (Intel Xeon 6975P-C).", "Our DFT code, r²SCAN single point with band energies, 3 runs (12 atoms): from 18 s (3×3×3 k-mesh, bands at 5 k-points) to 40 s (3×3×3 k-mesh, bands at 80 k-points) on 4 vCPUs, summing to 88 s.", "Our DFT code, HSE06 single point (12 atoms, 3×3×3 k-mesh): 2.4 min on 16 vCPUs (AMD EPYC).", "Our DFT code, r²SCAN DFPT Γ-point phonons, permittivity and Born charges with their ground state (12 atoms, 36 k-points, 180-point k-mesh for the density and further k-points of its own for the field's response): 11 s on one H100 GPU.", "pydefect, finite-size charge corrections, 23 runs: 2 to 3 s each on 4 vCPUs (AMD EPYC), summing to 54 s.", "Its runs, timed or not, include those on the perfect crystal, and any on an element, but not those behind its hull of competing phases."]}}